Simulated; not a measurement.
{"formula": "C21H17N", "space_group": "P-1", "property": "relaxed structure and formation energy", "method": {"name": "r²SCAN+rVV10", "program": "dft", "known_error": "On molecular and organic crystals with hydrogen in our tests, none with a Hubbard U, it put 14 formation energies 0.1 eV per atom below their measured enthalpies, and made volumes 5% too small, on average. Its competing phases and elements may have used any of our builds. Put on one zero, their energies agreed within 0.13 meV per atom in nine of ten, but about one magnetic run in fifty ended in another state."}, "notes": ["The hull is built from a list of measured and predicted phases of these elements, in the same method. Most of those were relaxed by a learned potential and then loosely by DFT, which in a few left the potential's cell as it was.", "The formation energy leaves out zero-point energy, which matters with so much hydrogen.", "The cohesive energy is relative to free atoms, and not to free molecules.", "An organic compound can lie far above the hull and still keep, since its bonds change only over high barriers.", "The groups are judged by their atoms' distances, and leave out bonds to metals.", "A label such as C1 counts that element's sites, in the structure's order.", "The formation energy is relative to graphite, H₂ molecules and N₂ molecules.", "Our list of phases has no other structure of this formula, so none was compared.", "In a crystal of molecules, the gap in r²SCAN+rVV10 was typically 35 to 45% narrower than by G₀W₀ in our tests."], "structure": {"cell": {"a": 8.391, "b": 8.765, "c": 10.205, "alpha": 79.03, "beta": 79.49, "gamma": 89.39}, "sites": [["C", "2i", 0.0094, 0.2361, 0.4879], ["C", "2i", 0.0269, 0.7378, 0.6436], ["C", "2i", 0.0818, 0.365, 0.2415], ["C", "2i", 0.0909, 0.8628, 0.4076], ["C", "2i", 0.1569, 0.3103, 0.5153], ["C", "2i", 0.1616, 0.814, 0.6655], ["C", "2i", 0.2005, 0.9283, 0.0258], ["C", "2i", 0.2045, 0.7678, 0.0704], ["C", "2i", 0.2282, 0.9349, 0.4299], ["C", "2i", 0.2623, 0.9119, 0.5607], ["C", "2i", 0.2596, 0.2911, 0.8726], ["C", "2i", 0.3116, 0.434, 0.7905], ["C", "2i", 0.3205, 0.9984, 0.9201], ["C", "2i", 0.3261, 0.6798, 0.0108], ["C", "2i", 0.3474, 0.1607, 0.8505], ["C", "2i", 0.4472, 0.9866, 0.2498], ["C", "2i", 0.4435, 0.9097, 0.8606], ["C", "2i", 0.4473, 0.7507, 0.9048], ["C", "2i", 0.4492, 0.4462, 0.6892], ["C", "2i", 0.4618, 0.6848, 0.3333], ["C", "2i", 0.4865, 0.1719, 0.7476], ["H", "2i", 0.0265, 0.3908, 0.151], ["H", "2i", 0.0609, 0.8866, 0.3069], ["H", "2i", 0.1105, 0.4749, 0.2688], ["H", "2i", 0.1061, 0.9961, 0.0736], ["H", "2i", 0.1121, 0.7109, 0.1533], ["H", "2i", 0.1503, 0.4374, 0.4971], ["H", "2i", 0.1723, 0.2705, 0.6199], ["H", "2i", 0.1527, 0.2822, 0.9518], ["H", "2i", 0.1969, 0.3081, 0.2154], ["H", "2i", 0.1883, 0.7975, 0.7674], ["H", "2i", 0.2656, 0.2813, 0.4483], ["H", "2i", 0.2444, 0.5374, 0.8046], ["H", "2i", 0.3265, 0.5553, 0.0473], ["H", "2i", 0.3667, 0.9705, 0.5792], ["H", "2i", 0.3552, 0.6738, 0.4124], ["H", "2i", 0.4589, 0.3171, 0.1434], ["H", "2i", 0.4868, 0.5589, 0.6265], ["N", "2i", 0.3258, 0.037, 0.3233]], "relaxed_in": "r²SCAN+rVV10", "before_relaxation": {"source": "a measured one from the Crystallography Open Database", "space_group": "P-1", "cell": {"a": 8.476, "b": 8.87, "c": 10.376, "alpha": 78.89, "beta": 79.37, "gamma": 89.48}, "sites": [["C", "2i", 0.0061, 0.2361, 0.4865], ["C", "2i", 0.0295, 0.74, 0.6427], ["C", "2i", 0.0772, 0.3625, 0.2422], ["C", "2i", 0.093, 0.8616, 0.4096], ["C", "2i", 0.152, 0.3117, 0.5132], ["C", "2i", 0.1627, 0.8162, 0.6632], ["C", "2i", 0.2065, 0.9288, 0.0219], ["C", "2i", 0.2113, 0.7702, 0.0668], ["C", "2i", 0.2285, 0.9341, 0.4309], ["C", "2i", 0.2621, 0.9128, 0.5591], ["C", "2i", 0.2641, 0.2886, 0.869], ["C", "2i", 0.3159, 0.4302, 0.7882], ["C", "2i", 0.3246, 0.9986, 0.9169], ["C", "2i", 0.3318, 0.6837, 0.0081], ["C", "2i", 0.3513, 0.1598, 0.8471], ["C", "2i", 0.445, 0.9857, 0.2522], ["C", "2i", 0.4464, 0.9113, 0.8582], ["C", "2i", 0.451, 0.7542, 0.9028], ["C", "2i", 0.4518, 0.4427, 0.6883], ["C", "2i", 0.4601, 0.6866, 0.3345], ["C", "2i", 0.4887, 0.1717, 0.7455], ["H", "2i", 0.0281, 0.3747, 0.1625], ["H", "2i", 0.0678, 0.8793, 0.3225], ["H", "2i", 0.0904, 0.4634, 0.2648], ["H", "2i", 0.1243, 0.9874, 0.0623], ["H", "2i", 0.131, 0.7205, 0.1385], ["H", "2i", 0.1432, 0.4237, 0.4917], ["H", "2i", 0.1592, 0.2798, 0.6076], ["H", "2i", 0.1714, 0.2805, 0.9374], ["H", "2i", 0.1824, 0.3162, 0.2244], ["H", "2i", 0.1864, 0.8018, 0.7507], ["H", "2i", 0.2485, 0.281, 0.4574], ["H", "2i", 0.2574, 0.5195, 0.8015], ["H", "2i", 0.3328, 0.5759, 0.0399], ["H", "2i", 0.3524, 0.9638, 0.5755], ["H", "2i", 0.3674, 0.6778, 0.403], ["H", "2i", 0.4665, 0.3043, 0.1375], ["H", "2i", 0.4853, 0.5405, 0.6348], ["N", "2i", 0.3257, 0.0366, 0.3239]]}}, "values": {"formation_energy_eV_per_atom": 0.005, "energy_above_hull_meV_per_atom": 158, "cohesive_energy_eV_per_atom": 5.29, "band_gap_eV": 2.04, "gap_is_direct": true, "least_direct_gap_eV": 2.04, "density_g_per_cm3": 1.3, "volume_Å3_per_atom": 9.29, "magnetic_order": "none", "covalent_groups_of_non_metals_per_formula_unit": {"C21H17N": 1}, "dimensions_of_bonding": 0, "is_polar": false, "nearest_neighbours_Å": {"C–H": 1.08, "C–N": 1.28, "C–C": 1.38}, "neighbours": {"C1, C2, C13, C15, C17 and C21": "3 C at 1.38 to 1.50 Å", "C3 and C5": "3 H at 1.09 to 1.10 Å and 1 C at 1.50 Å", "C4, C6, C7, C8, C10, C11, C12, C14, C18, C19 and C20": "1 H at 1.08 to 1.09 Å and 2 C at 1.38 to 1.40 Å (C–C–C 118 to 122°)", "C9 and C16": "2 C at 1.39 to 1.49 Å and 1 N at 1.28 to 1.41 Å", "H1, H2, H3, H4, H5, H6, H7, H8, H9, H10, H11, H12, H13, H14, H15, H16 and H17": "1 C at 1.08 to 1.10 Å", "N": "2 C at 1.28 and 1.41 Å (120° apart)"}, "lowest_mixture_of_other_formulas": [{"formula": "CH4", "space_group": "I-43m", "share_of_atoms": 0.449, "formation_energy_eV_per_atom": -0.258, "structure_is_from": "the Materials Project"}, {"formula": "C", "share_of_atoms": 0.449}, {"formula": "NH3", "space_group": "P2_13", "share_of_atoms": 0.103, "formation_energy_eV_per_atom": -0.365, "structure_is_from": "the Materials Project"}], "energy_above_that_mixture_meV_per_atom": 158}, "measured": ["Measured at 100 K: a = 8.476 Å, b = 8.870 Å, c = 10.376 Å, α = 78.89°, β = 79.37° and γ = 89.48° (Glagovich et al., Acta Crystallographica E, 2004; COD 2203915). The relaxed volume is 3.7% smaller. In the measured cell, the relaxed fractional coordinates put every atom but H within 0.07 Å of its measured place, and every H within 0.22 Å. A measured place of H is often rough, above all where it was found with X-rays, which hardly see H and put it too near the atom that it is bonded to."], "notes_on_the_results": {"notes": ["DFT reaches this structure both by itself and after a learned potential has taken the relaxation's first steps. No distortion of lower symmetry was looked for, except any that an order of spins or orbitals brings, so the crystal may be unstable against one.", "The strongest bonds, judged by their lengths, form separate C₂₁H₁₇N groups, and the shortest contact between those is H–H at 2.18 Å. Between atoms other than H it is C–C at 3.28 Å.", "No moments survive from a start with parallel spins.", "The band gap is direct, at the zone-boundary point k = (0, 0, 0.5). The valence bands are as high at the zone-boundary point k = (0.5, 0, 0.5), to within 0.01 eV. The conduction bands are as low at Γ, to within 0.01 eV. Here k is in the reciprocal axes of the conventional cell."]}, "run_times": {"relaxation_and_ground_state": ["The learned potential PET-MAD, first guess at the structure, which DFT may not use (78 atoms): 49 s on 4 vCPUs (Intel Xeon).", "r²SCAN+rVV10 single point, 2 runs (78 atoms, 18 k-points, spin-polarised): 16 to 21 s each on 16 vCPUs (AMD EPYC).", "r²SCAN+rVV10 relaxation, 4 runs (78 atoms): from 11 s (18 k-points, 2 steps) to 41 s (18 k-points, 14 steps) on 16 vCPUs (AMD EPYC), summing to 1.7 min.", "r²SCAN+rVV10 single point with band energies, 2 runs (78 atoms, 18 k-points): 18 s (bands at 46 k-points) and 34 s (bands at 95 k-points) on 16 vCPUs (AMD EPYC).", "Together these used 54 vCPU-minutes."]}}